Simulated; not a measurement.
{"molecule": "PMe2(tBu)", "what": "How (tert-butyl)dimethylphosphine ionises, takes up an electron and breaks into ions, in the gas", "formula": "C6H15P", "ligands": {"Me": "methyl", "tBu": "tert-butyl"}, "about": "Each species is calculated as one molecule in vacuum, in its lowest form found. Molecules are chosen to fill series, and some have never been made.", "series": ["The ions of MMe2(tBu), in the gas", "The ions of P(tBu)X2, in the gas", "The ions of PMe2X, in the gas", "Ions by the loss of Me from MMe2(tBu), in the gas", "Ions by the loss of X from P(tBu)X2, in the gas", "Ions by the loss of Me from PMe2X, in the gas", "Ions by the loss of tBu from MMe2(tBu), in the gas", "Ions by the loss of tBu from P(tBu)X2, in the gas", "Ions by the loss of X from PMe2X, in the gas"], "method": {"program": "PySCF 2.15.1, with density fitting. Our own code converges most of its orbitals, by direct minimisation, moves the atoms, and does some of its sums in a faster order.", "structures": "Relaxed in ωB97X-D3(BJ) and def2-TZVP (def2-SVP on C and H past 12 atoms), with core potentials beyond Kr, and with diffuse s and p functions for an anion. Differences of its forces gave the harmonic vibrations. Hirshfeld's charges and spins rest on spherical, spin-restricted Hartree–Fock atoms in their ground configurations, with fractional fillings.", "search": "A neutral's shapes, conformers and spins were searched with the learned potential OrbMol-v2, and then with DFT. Each ion was relaxed in its likely spins, first in def2-SVP, from the neutral's structure, from forms that the potential proposed and, with up to 8 atoms, from stretched and bent ones. It's the lowest form that any start reached, even if its bonds changed. Other isomers weren't searched for, and may lie lower.", "energies": "Differences of single points on those structures, with all electrons and scalar relativity (X2C), in x2c-TZVPPall with diffuse s, p and d functions (on H, x2c-TZVPall with a diffuse s). Each electronic state is the lowest found in ωB97X-D3(BJ), and the other methods start from it. Open shells are unrestricted, and so is a singlet where that was found to lower it. The main method is ωB97M-V, whose VV10 term is added after convergence, and B2GP-PLYP is a double hybrid. Each species has the spin that is lowest in ωB97M-V, unless all three other functionals put another lower. PBE0, and r²SCAN more so, tend to spread a hole or an extra electron too widely, which makes such ions too stable. An anion counts only if it holds its electron, in ωB97M-V and at its own structure, since the energy of one that doesn't depends on the basis.", "CCSD(T)": "On BHandHLYP's determinant of the same state, in x2c-QZVPPall with diffuse s to f functions (on H, x2c-TZVPPall with diffuse s and p). The empty orbitals are cut to the natural ones with fillings over about 10⁻⁴, and MP2 adds the rest. The valence is correlated, with the outer core of groups 1 to 12 and the filled d shell of groups 13 and 14. It isn't extrapolated to a complete basis.", "shared_terms": "Every method's value includes the same spin–orbit shift, from two-component X2C with Boettger's screening, in a split-valence basis, with 30% exact and 70% non-collinear Slater exchange, whose spin part is scaled where a transition metal's spin would otherwise change. In tests that scaling itself lowered a state by up to 0.14 eV (2% of an ionisation energy), and which states had it isn't recorded. The shift can also miss much of a degenerate level's lowering, which matters most in small radicals of heavy metals. Adiabatic values and thresholds are for 0 K, with the same unscaled zero-point energies. Vertical ones have none. An affinity is positive where the anion lies below the neutral.", "neutrals_whose_search_was_refined_in_PBE0-D3(BJ)_in_dft": ["PMe2(tBu)", "CH3", "PMe2", "tBu"]}, "checks_against_measurements": ["On 58 measured vertical ionisation energies of main-group molecules (all closed-shell, and mostly halides, hydrides and organics), ωB97M-V is off by a mean of 0.14 eV (1.3%), which passes the limit of 3% that was set beforehand, as do its trends. Its mean signed error is -0.7%, and its largest is 0.64 eV. Its differences between related molecules are 8% off, and 123 of the 123 that are clearly not zero have the right sign. The other methods' mean errors are PBE0-D3(BJ) 2.6% on 58, r²SCAN-D4 3.9% on 58, B2GP-PLYP-D3(BJ) 1.5% on 58, CCSD(T) 0.8% on 57.", "On 34 measured adiabatic ionisation energies of main-group molecules (mostly small hydrides, halides and alkyls, and none of Ga, In, Sn or Zn), ωB97M-V is off by a mean of 0.16 eV (1.6%), which passes the limit of 3% that was set beforehand, as do its trends. It had no case like this one, so this counts as unchecked.", "On 16 measured thresholds of dissociative ionisation (of halomethanes, three hydrides and three carbonyls), ωB97M-V is off by a mean of 0.25 eV (2.1%), which passes the limit of 3% that was set beforehand, as do its trends. It had no case like this one, so this counts as unchecked.", "Vertical affinities and the other thresholds have no check of their own."], "check_of_the_search": "120 of these molecules, of up to 25 atoms, were drawn at random and calculated again from other starts, with twice the search. Of 63 main-group ones, 59 kept their ionisation energies and adiabatic affinity within 0.05 eV (about 0.5% of an ionisation energy), and in 1 a value changed by over 0.2 eV or only one search found the ion. Of 57 with a transition metal, 54 kept their ionisation energies and adiabatic affinity within 0.05 eV (about 0.5% of an ionisation energy), and in none a value changed by over 0.2 eV or only one search found the ion.", "check_in_a_second_code": "Psi4 1.11 repeated ωB97M-V's single points for 56 small molecules drawn at random, from its own first guess and with no search for the electronic state. Of 99 adiabatic ionisation energies and affinities, 88 agree within 0.02 eV (about 0.2% of an ionisation energy, or 1% of an affinity), and 9 differ by over 0.1 eV. In 8 of those Psi4's total energies are the higher, as they would be if it stopped in a higher state. The median difference is 0.3 meV. ", "ionisation": {"vertical_ionisation_energy": {"eV": {"ωB97M-V": 8.21, "PBE0-D3(BJ)": 8.02, "r²SCAN-D4": 7.96, "B2GP-PLYP-D3(BJ)": 8.13, "CCSD(T)": 8.28}, "agreement": "They agree on its sign, and span 0.32 eV (4% of ωB97M-V's).", "of_which_eV": {"spin–orbit": 0.0}}, "adiabatic_ionisation_energy": {"eV": {"ωB97M-V": 7.54, "PBE0-D3(BJ)": 7.3, "r²SCAN-D4": 7.25, "B2GP-PLYP-D3(BJ)": 7.42, "CCSD(T)": 7.59}, "agreement": "They agree on its sign, and span 0.34 eV (5% of ωB97M-V's).", "of_which_eV": {"zero-point": -0.01, "spin–orbit": 0.0}}, "the_ion's_relaxation_from_the_neutral's_structure_in_ωB97M-V_eV": -0.67, "the_orbital_that_is_emptied_in_ωB97M-V": {"percent_on": {"P 3p": 66, "C 2p": 12, "P 3s": 12, "H 1s": 8}, "rms_radius_Å": 1.7, "without_that_electron_it_is_a": "doublet"}}, "attachment": {"notes": ["At the neutral's structure, PMe2(tBu)⁻ isn't bound in these calculations, so no vertical affinity is given.", "No form of PMe2(tBu)⁻ was found that holds its electron and lies less than 1 eV above PMe2(tBu), in ωB97X-D3(BJ) and without zero-point energy."]}, "breaking": {"a_threshold_is": "The least energy that an electron has to bring, for two parts at rest in their lowest forms. An ion can appear later than that, since no barrier or rate of breaking is calculated, and attachment happens only at the molecule's resonances, which aren't calculated either. A negative threshold means that the step gives out energy. To break a bond into neutrals or an ion pair, an electron usually has to excite the molecule first, which can take several eV more than the energy given. Only the breaks that are listed were calculated, and another, such as one within a ligand or the loss of H2 or HX, may need less.", "breaks": [{"parts": [{"species": "PMe(tBu)", "name": "(tert-butyl)(methyl)phosphorus", "spins": {"PMe(tBu)": "doublet", "PMe(tBu)⁺": "singlet", "PMe(tBu)⁻": "singlet"}, "in_ωB97M-V_eV": {"adiabatic ionisation energy": 7.17, "adiabatic electron affinity": 0.82}}, {"species": "CH3", "name": "methyl radical", "spins": {"CH3": "doublet", "CH3⁺": "singlet", "CH3⁻": "singlet"}, "in_ωB97M-V_eV": {"adiabatic ionisation energy": 9.74, "adiabatic electron affinity": 0.05}}], "thresholds": [{"bond dissociation energy at 0 K": "PMe2(tBu) → PMe(tBu) + CH3", "eV": {"ωB97M-V": 3.17, "PBE0-D3(BJ)": 3.03, "r²SCAN-D4": 2.82, "B2GP-PLYP-D3(BJ)": 3.02, "CCSD(T)": 3.11}, "agreement": "They agree on its sign, and span 0.35 eV (11% of ωB97M-V's).", "of_which_eV": {"zero-point": -0.25, "spin–orbit": 0.0}}, {"dissociative ionisation": "e⁻ + PMe2(tBu) → PMe(tBu)⁺ + CH3 + 2 e⁻", "eV": {"ωB97M-V": 10.33, "PBE0-D3(BJ)": 10.27, "r²SCAN-D4": 10.15, "B2GP-PLYP-D3(BJ)": 10.34, "CCSD(T)": 10.48}, "agreement": "They agree on its sign, and span 0.33 eV (3% of ωB97M-V's).", "of_which_eV": {"zero-point": -0.26, "spin–orbit": 0.0}, "dissociation_energy_of_PMe2(tBu)⁺_into_these_in_ωB97M-V_eV": 2.8}, {"dissociative ionisation": "e⁻ + PMe2(tBu) → PMe(tBu) + CH3⁺ + 2 e⁻", "eV": {"ωB97M-V": 12.9, "PBE0-D3(BJ)": 13.02, "r²SCAN-D4": 12.97, "B2GP-PLYP-D3(BJ)": 12.8, "CCSD(T)": 12.92}, "agreement": "They agree on its sign, and span 0.22 eV (2% of ωB97M-V's).", "of_which_eV": {"zero-point": -0.21, "spin–orbit": 0.0}, "dissociation_energy_of_PMe2(tBu)⁺_into_these_in_ωB97M-V_eV": 5.37}, {"dissociative attachment": "e⁻ + PMe2(tBu) → PMe(tBu)⁻ + CH3", "eV": {"ωB97M-V": 2.35, "PBE0-D3(BJ)": 2.35, "r²SCAN-D4": 2.13, "B2GP-PLYP-D3(BJ)": 2.3, "CCSD(T)": 2.26}, "agreement": "They agree on its sign, and span 0.22 eV (9% of ωB97M-V's).", "of_which_eV": {"zero-point": -0.29, "spin–orbit": 0.0}}, {"dissociative attachment": "e⁻ + PMe2(tBu) → PMe(tBu) + CH3⁻", "eV": {"ωB97M-V": 3.11, "PBE0-D3(BJ)": 3.1, "r²SCAN-D4": 2.95, "B2GP-PLYP-D3(BJ)": 3.07, "CCSD(T)": 3.06}, "agreement": "They agree on its sign, and span 0.16 eV (5% of ωB97M-V's).", "of_which_eV": {"zero-point": -0.28, "spin–orbit": 0.0}}, {"ion pair": "e⁻ + PMe2(tBu) → PMe(tBu)⁺ + CH3⁻ + e⁻", "eV": {"ωB97M-V": 10.28, "PBE0-D3(BJ)": 10.34, "r²SCAN-D4": 10.28, "B2GP-PLYP-D3(BJ)": 10.39, "CCSD(T)": 10.43}, "agreement": "They agree on its sign, and span 0.15 eV (1% of ωB97M-V's).", "of_which_eV": {"zero-point": -0.29, "spin–orbit": 0.0}}]}, {"parts": [{"species": "PMe2", "name": "dimethylphosphorus", "spins": {"PMe2": "doublet", "PMe2⁺": "singlet", "PMe2⁻": "singlet"}, "in_ωB97M-V_eV": {"adiabatic ionisation energy": 7.76, "adiabatic electron affinity": 0.6}}, {"species": "tBu", "name": "tert-butyl radical", "spins": {"tBu": "doublet", "tBu⁺": "singlet", "tBu⁻": "singlet"}, "in_ωB97M-V_eV": {"adiabatic ionisation energy": 6.61, "adiabatic electron affinity": -0.14}}], "thresholds": [{"bond dissociation energy at 0 K": "PMe2(tBu) → PMe2 + tBu", "eV": {"ωB97M-V": 2.82, "PBE0-D3(BJ)": 2.6, "r²SCAN-D4": 2.41, "B2GP-PLYP-D3(BJ)": 2.73, "CCSD(T)": 2.88}, "agreement": "They agree on its sign, and span 0.47 eV (17% of ωB97M-V's).", "of_which_eV": {"zero-point": -0.2, "spin–orbit": 0.0}}, {"dissociative ionisation": "e⁻ + PMe2(tBu) → PMe2⁺ + tBu + 2 e⁻", "eV": {"ωB97M-V": 10.58, "PBE0-D3(BJ)": 10.58, "r²SCAN-D4": 10.45, "B2GP-PLYP-D3(BJ)": 10.65, "CCSD(T)": 10.82}, "agreement": "They agree on its sign, and span 0.37 eV (3% of ωB97M-V's).", "of_which_eV": {"zero-point": -0.25, "spin–orbit": 0.0}, "dissociation_energy_of_PMe2(tBu)⁺_into_these_in_ωB97M-V_eV": 3.05}, {"dissociative ionisation": "e⁻ + PMe2(tBu) → PMe2 + tBu⁺ + 2 e⁻", "eV": {"ωB97M-V": 9.43, "PBE0-D3(BJ)": 9.35, "r²SCAN-D4": 9.19, "B2GP-PLYP-D3(BJ)": 9.45, "CCSD(T)": 9.68}, "agreement": "They agree on its sign, and span 0.49 eV (5% of ωB97M-V's).", "of_which_eV": {"zero-point": -0.2, "spin–orbit": 0.0}, "dissociation_energy_of_PMe2(tBu)⁺_into_these_in_ωB97M-V_eV": 1.9}, {"dissociative attachment": "e⁻ + PMe2(tBu) → PMe2⁻ + tBu", "eV": {"ωB97M-V": 2.22, "PBE0-D3(BJ)": 2.13, "r²SCAN-D4": 1.95, "B2GP-PLYP-D3(BJ)": 2.23, "CCSD(T)": 2.25}, "agreement": "They agree on its sign, and span 0.30 eV (14% of ωB97M-V's).", "of_which_eV": {"zero-point": -0.24, "spin–orbit": 0.0}}, {"dissociative attachment": "e⁻ + PMe2(tBu) → PMe2 + tBu⁻", "eV": {"ωB97M-V": 2.96, "PBE0-D3(BJ)": 2.84, "r²SCAN-D4": 2.64, "B2GP-PLYP-D3(BJ)": 2.88, "CCSD(T)": 2.89}, "agreement": "They agree on its sign, and span 0.32 eV (11% of ωB97M-V's).", "of_which_eV": {"zero-point": -0.27, "spin–orbit": 0.0}}, {"ion pair": "e⁻ + PMe2(tBu) → PMe2⁻ + tBu⁺ + e⁻", "eV": {"ωB97M-V": 8.83, "PBE0-D3(BJ)": 8.87, "r²SCAN-D4": 8.73, "B2GP-PLYP-D3(BJ)": 8.94, "CCSD(T)": 9.05}, "agreement": "They agree on its sign, and span 0.32 eV (4% of ωB97M-V's).", "of_which_eV": {"zero-point": -0.23, "spin–orbit": 0.0}}]}], "notes": ["In ωB97M-V the lowest dissociative ionisation here is e⁻ + PMe2(tBu) → PMe2 + tBu⁺ + 2 e⁻, at 9.43 eV. It's the lowest in the other methods too.", "In ωB97M-V the lowest dissociative attachment here is e⁻ + PMe2(tBu) → PMe2⁻ + tBu, at 2.22 eV. It's the lowest in the other methods too."]}, "structures": [{"species": "PMe2(tBu)", "spin": "singlet", "in_ωB97X-D3(BJ)": {"parts": [{"part": "P", "count": 1, "Hirshfeld_charge_e": 0.1}, {"part": "Me", "count": 2, "distances_Å": {"P–C": 1.84}, "Hirshfeld_charge_e": -0.03}, {"part": "tBu", "count": 1, "distances_Å": {"P–C": 1.871}, "Hirshfeld_charge_e": -0.03}], "angles_degrees": {"C–P–C": [99, 103]}, "zero_point_energy_eV": 5.413, "atoms_Å": "P 0.000 0.000 0.000; C -1.520 -0.019 -1.037; H -2.447 -0.130 -0.453; H -1.464 -0.824 -1.784; H -1.568 0.934 -1.585; C -0.495 1.306 1.198; H -0.495 2.271 0.669; H 0.242 1.378 2.011; H -1.495 1.146 1.629; C 1.014 -1.575 1.999; C -0.159 -1.570 1.006; C 0.010 -2.742 0.028; C -1.480 -1.717 1.767; H 1.035 -2.526 2.559; H 1.978 -1.464 1.477; H 0.929 -0.760 2.734; H 0.936 -2.640 -0.561; H 0.061 -3.696 0.581; H -0.835 -2.812 -0.675; H -1.619 -0.915 2.508; H -2.348 -1.715 1.091; H -1.494 -2.676 2.315"}}, {"species": "PMe2(tBu)⁺", "spin": "doublet", "⟨S²⟩_in_ωB97M-V": 0.75, "starts_relaxed": {"by the learned potential": 22, "by DFT": 2}, "in_ωB97X-D3(BJ)": {"parts": [{"part": "P", "count": 1, "Hirshfeld_charge_e": 0.45, "Hirshfeld_spin": 0.71}, {"part": "Me", "count": 2, "distances_Å": {"P–C": 1.792}, "Hirshfeld_charge_e": 0.15, "Hirshfeld_spin": 0.09}, {"part": "tBu", "count": 1, "distances_Å": {"P–C": 1.823}, "Hirshfeld_charge_e": 0.25, "Hirshfeld_spin": 0.11}], "angles_degrees": {"C–P–C": [110, 114]}, "zero_point_energy_eV": 5.406, "atoms_Å": "P 0.000 0.000 0.000; C -1.226 0.035 -1.306; H -2.229 -0.113 -0.871; H -1.027 -0.755 -2.042; H -1.195 1.015 -1.805; C -0.178 1.429 1.065; H -0.115 2.344 0.458; H 0.614 1.443 1.826; H -1.163 1.396 1.560; C 1.323 -1.528 1.830; C 0.112 -1.589 0.886; C 0.282 -2.707 -0.154; C -1.200 -1.763 1.679; H 1.402 -2.489 2.362; H 2.264 -1.370 1.281; H 1.219 -0.741 2.592; H 1.184 -2.563 -0.770; H 0.391 -3.666 0.376; H -0.592 -2.797 -0.816; H -1.336 -0.980 2.439; H -2.085 -1.789 1.025; H -1.152 -2.730 2.206"}}], "run_times": ["ωB97X-D3(BJ) relaxations of a neutral species, with its vibrations, and its single points in four functionals and with spin–orbit coupling, and its ions at that structure, its Hartree–Fock orbitals and its dipole in small fields, in PySCF, 2 runs (18 to 22 atoms): 765 to 783 s each on 8 vCPUs (Intel Xeon).", "CCSD(T) in a quadruple-zeta basis, in PySCF, 9 runs (18 to 22 atoms): 300 to 8,153 s each on 16 vCPUs (AMD EPYC).", "search over the ions' shapes, conformers and spins, with the learned potential OrbMol-v2, 5 runs (4 to 22 atoms): 24 to 79 s each on 4 vCPUs (AMD EPYC).", "ωB97X-D3(BJ) relaxations of a cation, with its vibrations, and its single points in four functionals and with spin–orbit coupling, in PySCF, 2 runs (18 to 22 atoms): 404 to 810 s each on 8 vCPUs (Intel Xeon).", "ωB97X-D3(BJ) relaxations of an anion, in PySCF (22 atoms): 178 s on 8 vCPUs (Intel Xeon).", "search over shapes, conformers and spins, with the learned potential OrbMol-v2 (18 atoms): 33 s on 4 vCPUs (AMD EPYC).", "ωB97X-D3(BJ) relaxations of an anion, with its vibrations, and its single points in four functionals and with spin–orbit coupling, in PySCF (18 atoms): 454 s on 8 vCPUs (Intel Xeon).", "ωB97X-D3(BJ) relaxations of a neutral species, with its vibrations, and its single points in four functionals and with spin–orbit coupling, and its ions at that structure, its Hartree–Fock orbitals and its dipole in small fields, in PySCF, 3 runs (4 to 13 atoms): 35 to 315 s each on 4 vCPUs (AMD EPYC).", "CCSD(T) in a quadruple-zeta basis, in PySCF, 6 runs (4 to 9 atoms): 9 to 168 s each on 4 vCPUs (AMD EPYC).", "ωB97X-D3(BJ) relaxations of a cation, with its vibrations, and its single points in four functionals and with spin–orbit coupling, in PySCF, 3 runs (4 to 13 atoms): 17 to 195 s each on 4 vCPUs (AMD EPYC).", "ωB97X-D3(BJ) relaxations of an anion, with its vibrations, and its single points in four functionals and with spin–orbit coupling, in PySCF, 3 runs (4 to 13 atoms): 29 to 297 s each on 4 vCPUs (AMD EPYC, Intel Xeon).", "CCSD(T) in a quadruple-zeta basis, in PySCF, 3 runs (13 atoms): 47 to 419 s each on 8 vCPUs (AMD EPYC)."]}